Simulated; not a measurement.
{"formula": "Sc2MoGe2", "space_group": "P4/mbm", "property": "magnetic ground state among collinear orders", "method": {"name": "r²SCAN", "program": "dft", "known_error": "On metals with no moment on V to Ni or in an f shell in our tests, it told rightly whether a magnet has a net moment or is an antiferromagnet in 4 of 7, gave moments to 7 of 18 that have no magnetic order, and made weak magnets' moments several times too large. Its competing phases and elements may have used any of our builds. Put on one zero, their energies agreed within 0.13 meV per atom in nine of ten, but about one magnetic run in fifty ended in another state."}, "notes": ["The moments are spins alone, and a site's is that within a sphere whose radius is about 0.4 of its atom's shortest bond."], "caution": "Some of these results are doubtful; see the notes after them.", "structure": {"cell": {"a": 6.826, "c": 3.863}, "sites": [["Sc", "4g", 0.1739, 0.6739, 0], ["Mo", "2b", 0, 0, 0.5], ["Ge", "4h", 0.3674, 0.8674, 0.5]], "relaxed_in": "r²SCAN", "starting_structure": "a calculated one from the Alexandria database"}, "values": {"magnetic_order": "antiferromagnetic", "kind_of_order_is_decided_in_this_method": true, "net_moment_μB_per_formula_unit": 0.0, "site_moments_μB": {"Mo": [0.91, -0.91]}, "list_of_orders": [{"order": "the ground state's order (spins opposed in all of the Mo–Mo pairs at 3.85 Å)", "energy_meV_per_magnetic_atom": -19.0}, {"order": "no moments", "energy_meV_per_magnetic_atom": 0}]}, "ground_state": {"method": "r²SCAN", "program": "dft", "energy_above_hull_meV_per_atom": 61}, "notes_on_the_results": {"notes": ["By their coarse meshes of k-points, the list's energies can be several meV off.", "Spins are opposed in all of the Mo–Mo pairs at 3.86 Å and in all at 4.83 Å. Only some starts reach its moments, and DFT often gives such a metal moments that the real one lacks, so this one's may not be real.", "This is the lowest state found from 11 collinear starts. The list's distances and energies, per Mo, are from rougher runs with fewer k-points, on the structure relaxed from parallel spins. With the two compared states relaxed and with the full k-points, this state lies 25 meV per Mo below the state without moments."]}}